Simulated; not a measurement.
{"formula": "K2Ce2NpS6", "space_group": "C2/m", "property": "refractive index and optical absorption", "method": {"name": "r²SCAN+rVV10 by independent particles, moved to HSE06's gap, without excitons, local fields, phonons or spin–orbit coupling", "program": "dft", "known_error": "We have no test on magnets, and in our tests on 54 other crystals with direct gaps over 1.2 eV, it missed the refractive index measured below the gap by 3% on average."}, "notes": ["Spin–orbit coupling, which is left out, splits a partly filled f shell, and may change the gap and this spectrum markedly.", "The onsets share the error of HSE06's gap. We have no test on such magnets, and in our tests on four magnetic dioxides of actinides HSE06 missed the measured gap by 0.3 eV on average.", "Coordinates of k are in the reciprocal axes of the conventional cell.", "The remaining notes are on the crystal's structure and ground state.", "r²SCAN leaves the 4f electron of trivalent Ce at the Fermi level, which can make an insulator a metal. A partly filled 4f shell has several states in r²SCAN, and a calculation can end in one that is up to 0.1 eV per atom above the lowest.", "A partly filled 5f shell has several states in r²SCAN, and a calculation can end in one that is up to 0.1 eV per atom above the lowest, with another gap and another ranking of the magnetic orders.", "The ground state's moments on neptunium are the spins alone, without the orbital moments that spin–orbit coupling brings. The real moments on neptunium, and their order, may be quite different, or they may vanish.", "r²SCAN puts the filled 5f levels of neptunium too high and the empty ones too low, so the real gap may be much wider than r²SCAN's.", "r²SCAN+rVV10 can choose the wrong magnetic order, or give one to a crystal that really has none."], "caution": "Some of these results are doubtful; see the notes after them.", "structure": {"cell": {"a": 7.205, "b": 12.372, "c": 7.703, "beta": 108.28}, "sites": [["K", "4g", 0, 0.17, 0], ["Ce", "4h", 0, 0.3346, 0.5], ["Np", "2c", 0, 0, 0.5], ["S", "4i", 0.2477, 0, 0.2986], ["S", "8j", 0.2264, 0.1618, 0.7007]], "relaxed_in": "r²SCAN+rVV10", "starting_structure": "a calculated one from the Alexandria database"}, "values": {"refractive_index_at_long_wavelengths": 2.11, "electronic_permittivity": 4.47, "refractive_index_at_589_nm": 2.39, "refractive_index_at_589_nm_by_polarisation": {"perpendicular to the ab plane": 1.97, "along a": 2.58, "along b": 2.58}, "birefringence_at_long_wavelengths": 0.283, "birefringence_at_589_nm": 0.605, "abbe_number": null, "onset_of_direct_absorption_at_1_per_μm_eV": 2.36, "onset_above_band_gap_eV": 0.03, "onset_of_direct_absorption_at_10_per_μm_eV": 2.36, "direct_absorption_at_589_nm_per_μm": 0, "efficiency_of_an_ideal_solar_cell_0.5_μm_thick_by_direct_absorption_percent": 10.7}, "ground_state": {"method": "r²SCAN+rVV10", "program": "dft", "energy_above_hull_meV_per_atom": 43, "magnetic_order": "ferromagnetic", "kind_of_order_is_decided_in_this_method": false}, "notes_on_the_results": {"notes": ["Every transition is moved up by 2.20 eV, which makes the least direct gap 2.36 eV, as in HSE06. The band gap in HSE06 is 2.33 eV, and without phonons nothing is absorbed between the two.", "The transition across r²SCAN+rVV10's least direct gap, at a point near k = (0, 0.33, 0), is forbidden or nearly so: its Kane energy 2|p|²/m is under 0.01 eV. No transition at that point up to 3.0 eV higher has a mean Kane energy of 1 eV. But absorption is strong just above that gap, so the transition across the least direct gap doesn't describe the edge.", "Some polarisation reaches 1 per μm at 2.36 eV, and at 2.45 eV all of them do, a spread of 0.09 eV. The first polarisation lies along a and the last perpendicular to the ab plane, 88° apart.", "Up to 9 eV, the mean ε₂, smoothed by 0.1 eV, has peaks of 0.32 at 3.8 eV and 5.7 at 6.3 eV.", "The mean index doesn't rise from 656 nm to 486, where it is 2.28 and 0.85, so it has no Abbe number.", "Sunlight (AM1.5G) offers 8.5 mA/cm² above the band gap of 2.33 eV, of which a film 500 nm thick on a mirror, with no reflection at its front, absorbs 5.7. With only the radiative loss of a perfect absorber with that gap, a film's efficiency would be 10.7%. That is as uncertain as the absorption near the edge.", "The shift exceeds the gap that it corrects, so the strength of the absorption near the edge is uncertain. Where that absorption is strong, the index is uncertain too, even at long wavelengths. In a magnet one shift for all transitions is crude, and those within an ion's own shell, which colour many such crystals, are missing. With Np, spin–orbit coupling could lower the edge by anything from almost nothing to about 1.2 eV, and no value from this spectrum is corrected for that. If p, d or f levels of Np form a band edge, spin–orbit coupling mixes them, which can brighten a weak or forbidden transition, though not one that parity forbids, and can shrink the spread between polarisations. r²SCAN+rVV10 misplaces the f levels of Ce and Np, so the transitions from or to them are unreliable.", "The remaining notes are on the crystal's structure and ground state.", "The magnetic order is undecided, since the states that were compared may fill their orbitals differently."]}, "run_times": {"this_property": ["HSE06 single point with band energies, 2 runs (11 atoms, 3×3×3 k-mesh, bands at 7 k-points, spin-polarised): 4.5 to 8.0 min each on 16 vCPUs (Intel Xeon).", "PBEsol+U single point, 2 runs (11 atoms, 8 k-points, spin-polarised): 23 s to 2.2 min each on 4 vCPUs (Intel Xeon).", "PBEsol+U search for the lowest filling of the orbitals (11 atoms, 8 k-points, spin-polarised, light settings): 5.9 min on 4 vCPUs (Intel Xeon).", "r²SCAN+rVV10 single point with independent-particle optics, 2 runs (11 atoms, 135 k-points, spin-polarised): 7.6 min (1 k-point for the optics, 51 empty bands) and 19 min (94 empty bands, k·p interpolation between the k-points) on 16 vCPUs (Intel Xeon).", "Together these used 11 vCPU-hours."]}}